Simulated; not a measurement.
{"formula": "AlCrO3", "space_group": "R-3", "property": "magnetocrystalline anisotropy and orbital moments", "method": {"name": "r²SCAN with spin–orbit coupling, in the projected form, by second variation", "program": "dft", "known_error": "On insulators with first-row d³ or high-spin d⁵ ions in our tests, it missed the measured anisotropy by up to 0.35 meV per magnetic atom. On eight of those in the DFT code, second variation missed by up to 0.13 meV, which was half of that crystal's measured value, and gave the wrong sign for one with a tiny anisotropy. r²SCAN has no unique form for spins that can tilt. On 60 random magnets with small cells, in the DFT code but with older PAW data and coarser k-meshes, the spin–orbit part in its multicollinear form, which we trust less, differed from the projected form's by a median of 21%, and had the other sign for 6. In the projected form, second variation came within 10% of self-consistent runs for 56 of the 58 of those that had both."}, "notes": ["In the calculated order, spins are opposed in all of the Cr–Cr pairs at 2.83 Å and in none at 4.08 Å. The real crystal's pattern can be another.", "Spin–orbit coupling is added to the collinear state by second variation. In r²SCAN the spin moments within atomic spheres are Cr ±2.38 μB. This calculation leaves out the U, so its moments and gap differ from the ground state's. Without spin–orbit coupling, and on a rough k-mesh, the gap is about 3.4 eV.", "The anisotropy is for 0 K, and includes the dipolar energy. We haven't tested the orbital moments against measurements.", "The remaining notes are on the crystal's structure and ground state.", "In our tests on oxides, the gap in r²SCAN with a U missed measured ones by 0.5 eV on average, and was about as often too wide as too narrow.", "r²SCAN+U can choose the wrong magnetic order, or give one to a crystal that really has none."], "caution": "Some of these results are doubtful; see the notes after them.", "structure": {"cell": {"a": 4.856, "c": 13.397}, "sites": [["Cr", "6c", 0, 0, 0.1521], ["Al", "6c", 0, 0, 0.351], ["O", "18f", 0.0102, 0.3104, 0.2533]], "relaxed_in": "r²SCAN+U (U = 1 eV on Cr)", "starting_structure": "a guess, made by putting other elements into a known structure and scaling its cell"}, "values": {"anisotropy_constant_MJ_per_m3": 0.079, "anisotropy_energy_meV_per_magnetic_atom": 0.023, "easy_axis": "c", "direction_is_clear_of_the_known_error": false, "orbital_moments_μB": {"spins along c": {"Cr": -0.022}, "spins along a": {"Cr": -0.022}}}, "ground_state": {"method": "r²SCAN+U", "program": "dft", "energy_above_hull_meV_per_atom": 12, "magnetic_order": "antiferromagnetic"}, "notes_on_the_results": {"notes": ["The easy axis comes out as c. Spins at right angles to it, along a, cost 0.0226 meV per magnetic atom more, so K = 0.079 MJ/m³. K is less than semilocal functionals usually miss by in an insulator, so which direction is easier isn't settled.", "In meV per magnetic atom, the energy along a less that along c is made of −0.0083 from spin–orbit coupling in second variation and +0.0309 from the dipolar fields between the atoms (without a sample's shape). Half the change in each element's spin–orbit energy is Cr −0.0084, Al +0.0000, O +0.0000. That splits what two elements cause together equally between them, and would add up to the first part if second order were exact.", "Orbital moments are means over a site's atoms, projected on orthogonalised (Löwdin) atomic orbitals, in second variation, and positive where parallel to the atom's spin.", "The dipolar part is summed over the spin density of the run without spin–orbit coupling. It leaves out each atom's field on itself, taking an atom to be all the points that lie nearest to it. With touching spheres as the atoms, it would be +0.0303 meV per magnetic atom, in place of +0.0309.", "In its projected form, r²SCAN sees the spin density only along the direction that is being tested, so a tilt of the spins away from that direction has no exchange field.", "The finest k-mesh has 400 points, with a smearing of 0.05 eV. The directions are compared by their free energies at that smearing. The PAW data and the cutoff, of 594 eV, are the defaults of the DFT code."]}, "run_times": {"this_property": ["r²SCAN single point (20 atoms, 50 k-points, spin-polarised): 14 s on 4 vCPUs (Intel Xeon).", "NumPy and SciPy, dipolar sum over the spin density: 14 s on 4 vCPUs (Intel Xeon).", "r²SCAN single point with force-theorem magnetic anisotropy, continued from the converged state, 2 runs (20 atoms, 50 k-points, spin-polarised): 63 s and 3.3 min (400-point k-mesh for the non-self-consistent bands) on 4 vCPUs (Intel Xeon).", "Together these used 19 vCPU-minutes."]}}